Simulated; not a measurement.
{"formula": "LaY2As2", "space_group": "P4/mbm", "property": "a calculation that gave no result", "of": {"calculation": "the spins' linear response", "settings": {"transition": "Néel", "functional": "r2SCAN"}}, "method": {"name": "the spins' linear response, for the crystal as relaxed in r²SCAN+rVV10", "program": "dft"}, "caution": "The crystal's structure or ground state is in some doubt; see the notes after the results.", "structure": {"cell": {"a": 8.029, "c": 3.889}, "sites": [["La", "2a", 0, 0, 0], ["Y", "4h", 0.1526, 0.6526, 0.5], ["As", "4g", 0.3529, 0.8529, 0]], "relaxed_in": "r²SCAN+rVV10", "starting_structure": "a calculated one from the Alexandria database"}, "ground_state": {"method": "r²SCAN+rVV10", "program": "dft", "energy_above_hull_meV_per_atom": 120, "magnetic_order": "antiferromagnetic"}, "notes_on_the_results": {"notes": ["The calculation in r²SCAN gave no ordering temperature. The response couldn't be completed, as happens where a moment dies on the finer mesh or the state is unstable, so there are no values.", "The remaining notes are on the crystal's structure and ground state.", "Only some starts reach its moments, and DFT often gives such a metal moments that the real one lacks, so this one's may not be real."]}, "run_times": {"this_calculation": ["r²SCAN single point (20 atoms, 36 k-points, spin-polarised, light settings): 19 s on 4 vCPUs (AMD EPYC).", "r²SCAN single point with exchange couplings, stopped by an error (20 atoms, 250 k-points, spin-polarised): 6.2 min on 16 vCPUs (Intel Xeon).", "Together these used 1.7 vCPU-hours."]}}